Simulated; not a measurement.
{"formula": "CrFeB", "space_group": "Ima2", "property": "relaxed structure and formation energy", "method": {"name": "r²SCAN", "program": "dft", "known_error": "On magnetic metals in our tests, it missed measured formation enthalpies by 0.08 eV per atom and volumes by 2% on average. Its competing phases and elements may have used any of our builds. Put on one zero, their energies agreed within 0.13 meV per atom in nine of ten, but about one magnetic run in fifty ended in another state."}, "notes": ["A learned potential took the relaxation's first steps, and DFT finished it. No distortion of lower symmetry was looked for, except any that an order of spins or orbitals brings, so the crystal may be unstable against one.", "The hull is built from a list of measured and predicted phases of these elements, in the same method. Most of those were relaxed by a learned potential and then loosely by DFT, which in a few left the potential's cell as it was.", "In our tests the cohesive energies of 22 transition metals missed by 0.4 eV per atom on average, and a compound carries its elements' errors in proportion.", "The states at the Fermi level are averaged over about 0.1 eV.", "The formation energy is relative to antiferromagnetic bcc Cr, ferromagnetic bcc Fe and α-rhombohedral B.", "r²SCAN puts the magnetic metals Cr, Fe and Co too low in energy beside many of their compounds, so one that has been made can seem unstable, most of all where that element is among its competing phases. In our tests, the formation energies of CoSb, Co₂P, Zr₂Co, HfCo₂, FeGe, FeSi and Cr₃Si lay about 0.1 to 0.2 eV per atom above measured ones, but those of Pt's alloys with Cr or Fe (CrPt₃, FePt, FePt₃ and Fe₃Pt) lay about as far below.", "r²SCAN can give a metal moments that are too large, or that the real one lacks, and can choose the wrong order."], "caution": "Some of these results are doubtful; see the notes after them.", "values": {"formation_energy_eV_per_atom": -0.168, "energy_above_hull_meV_per_atom": 114, "cohesive_energy_eV_per_atom": 4.95, "band_gap_eV": 0.0, "states_at_fermi_level_per_eV_per_atom": 0.37, "unenhanced_sommerfeld_coefficient_mJ_per_K2_per_mol_of_atoms": 0.87, "density_g_per_cm3": 7.17, "volume_Å3_per_atom": 9.16, "magnetic_order": "antiferromagnetic", "kind_of_order_is_decided_in_this_method": true, "net_moment_μB_per_formula_unit": 0.0, "dimensions_of_bonding": 3, "is_polar": true, "nearest_neighbours_Å": {"B–B": 2.1, "Cr–B": 2.17, "Fe–B": 2.17}, "neighbours": {"Cr": "4 B (2 at 2.17 and 2 at 2.23 Å), 7 Fe at 2.34 to 2.76 Å and 4 Cr (2 at 2.67 and 2 at 2.71 Å)", "Fe": "4 B (2 at 2.17 and 2 at 2.18 Å), 7 Cr at 2.34 to 2.76 Å and 4 Fe (2 at 2.69 and 2 at 2.72 Å)", "B": "2 B at 2.10 Å, 4 Cr (2 at 2.17 and 2 at 2.23 Å) and 4 Fe (2 at 2.17 and 2 at 2.18 Å)"}, "lowest_mixture_of_other_formulas": [{"formula": "CrB", "space_group": "I4_1/amd", "share_of_atoms": 0.667, "formation_energy_eV_per_atom": -0.424, "structure_is_from": "the Materials Project"}, {"formula": "Fe", "share_of_atoms": 0.333}], "energy_above_that_mixture_meV_per_atom": 114}, "structure": {"cell": {"a": 4.206, "b": 5.119, "c": 5.108}, "sites": [["Cr", "4b", 0.25, 0.161, 0], ["Fe", "4b", 0.25, 0.6678, 0.1823], ["B", "4a", 0, 0, 0.3486]], "relaxed_in": "r²SCAN", "before_relaxation": {"source": "a calculated one from the Open Quantum Materials Database", "space_group": "Ima2", "cell": {"a": 4.148, "b": 5.081, "c": 5.063}, "sites": [["Cr", "4b", 0.25, 0.1561, 0], ["Fe", "4b", 0.25, 0.6591, 0.1767], ["B", "4a", 0, 0, 0.3445]]}}, "notes_on_the_results": {"notes": ["Learned potentials relaxed some other structures of this formula and put them higher, and DFT didn't calculate them, so one may still be lower. The nearest is in space group Pnma, and is estimated to lie about 15 meV per atom higher.", "The relaxed crystal is itself among the listed phases, one from OQMD."]}, "run_times": {"relaxation_and_ground_state": ["The learned potential PET-OMat, first guess at the structure, which DFT may not use (6 atoms): 7 s on 4 vCPUs (Intel Xeon).", "r²SCAN single point, 19 runs: from 9 s (6 atoms, 768 k-points, light settings) to 39 s (6 atoms, 12×12×12 k-mesh, spin-polarised) on 4 vCPUs (AMD EPYC), summing to 7.0 min.", "r²SCAN single point, 7 runs (spin-polarised): from 11 s (12 atoms, 384 k-points, light settings) to 20 s (6 atoms, 1,536 k-points) on 16 vCPUs (AMD EPYC), summing to 1.8 min.", "r²SCAN relaxation, 6 runs (spin-polarised): from 12 s (6 atoms, 9×9×9 k-mesh, 6 steps) to 28 s (6 atoms, 9×9×9 k-mesh, 9 steps) on 16 vCPUs (AMD EPYC), summing to 1.9 min.", "r²SCAN single point, 2 runs (6 atoms, spin-polarised, light settings): 2.4 min (9×9×9 k-mesh) and 3.1 min (720 k-points) on 4 vCPUs (AMD EPYC).", "r²SCAN single point with band energies (6 atoms, 1,536 k-points, bands at 1,062 k-points, spin-polarised): 34 s on 16 vCPUs (AMD EPYC).", "Together these used 2.0 vCPU-hours."]}}